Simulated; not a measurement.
{"formula": "Sr2Ca5Mg", "space_group": "I4/mmm", "property": "plasma frequency and Fermi velocity", "method": {"name": "r²SCAN", "program": "The DFT code and BoltzTraP2 26.3.1", "known_error": "In our tests on 28 metals, its plasma frequencies missed the measured ones by 13% in the median and were mostly too high, most of all in the magnets Fe and FeSn, at 1.7 and 2.6 times the measured."}, "notes": ["BoltzTraP2 interpolated the bands from 1445 irreducible k-points. The sums over the Fermi surface are at 300 K, without spin–orbit coupling. The plasma frequency is Drude's, unscreened. All electrons are taken to have one mean free path λ, which isn't calculated. Correlations that make electrons heavier are left out.", "These are the figures of the magnetic order that is given, and can change much with that order."], "caution": "The crystal's structure or ground state is in some doubt; see the notes after the results.", "values": {"plasma_frequency_eV": 2.55, "rms_fermi_velocity_1e5_m_per_s": 2.83, "resistivity_times_mean_free_path_1e-16_ohm_m2": 24.0, "lowest_plasma_frequency_eV": 2.0, "highest_plasma_frequency_eV": 2.78, "resistivity_times_mean_free_path_along_best_axis_1e-16_ohm_m2": 20.4, "resistivity_times_mean_free_path_along_worst_axis_1e-16_ohm_m2": 36.5}, "structure": {"cell": {"a": 5.722, "c": 21.043}, "sites": [["Sr", "4e", 0, 0, 0.2481], ["Ca", "2a", 0, 0, 0], ["Ca", "8g", 0, 0.5, 0.1076], ["Mg", "2b", 0, 0, 0.5]], "relaxed_in": "r²SCAN", "starting_structure": "a calculated one from the Alexandria database"}, "ground_state": {"method": "r²SCAN", "program": "dft", "energy_above_hull_meV_per_atom": 49, "magnetic_order": "antiferromagnetic", "kind_of_order_is_decided_in_this_method": false}, "notes_on_the_results": {"notes": ["The plasma frequency is 2.78 eV in the ab plane and 2.00 along c, with a root mean square of 2.55. On their own k-mesh, these sums have 1.34 states per eV and atom at the Fermi level.", "The resistivity times λ is 20.4 × 10⁻¹⁶ Ω m² in the ab plane and 36.5 along c, with a harmonic mean of 24.0.", "The remaining notes are on the crystal's structure and ground state.", "The magnetic order is undecided, since the lowest states are too close to rank with confidence. Only some starts reach its moments, and DFT often gives such a metal moments that the real one lacks, so this one's may not be real."]}, "run_times": {"this_property": ["r²SCAN single point with band energies, 12 runs (16 atoms, 196 k-points, spin-polarised): from 61 s (bands at 44 k-points) to 2.6 min (bands at 722 k-points) on 16 vCPUs (AMD EPYC), summing to 24 min.", "BoltzTraP2, band interpolation and Boltzmann transport, 6 runs (16 atoms, 32 bands): from 4 s (24 irreducible k-points) to 22 s (1,445 irreducible k-points) on 4 vCPUs (Intel Xeon), summing to 46 s.", "Together these used 6.3 vCPU-hours."]}}